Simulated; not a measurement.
{"formula": "ScIr2PdB", "space_group": "P4/mmm", "property": "relaxed structure and formation energy", "method": {"name": "r²SCAN", "program": "our DFT code", "known_error": "On alloys and other crystals with few anions or none in our tests, it missed measured formation enthalpies by 0.05 eV per atom and volumes by 1.5% on average. Its competing phases and elements may have used any of our builds. Put on one zero, their energies agreed within 0.13 meV per atom in nine of ten, but about one magnetic run in fifty ended in another state."}, "notes": ["A learned potential took the relaxation's first steps, and DFT finished it. No distortion of lower symmetry was looked for, except any that an order of spins or orbitals brings, so the crystal may be unstable against one.", "The values with spin–orbit coupling rest on a further run, with no atom moved. All the others leave it out. In our tests on six compounds, our DFT code and VASP differed by 0.01 eV per atom on average in the coupling's effect on the formation energy.", "The hull is built from a list of measured and predicted phases of these elements, in the same method. Most of those were relaxed by a learned potential and then loosely by DFT, which in a few left the potential's cell as it was.", "In our tests the cohesive energies of 22 transition metals missed by 0.4 eV per atom on average, and a compound carries its elements' errors in proportion.", "The states at the Fermi level are averaged over about 0.1 eV.", "Our list of phases has no other structure of this formula, so none was compared."], "structure": {"cell": {"a": 4.123, "c": 4.174}, "sites": [["Sc", "1a", 0, 0, 0], ["Ir", "2e", 0, 0.5, 0.5], ["Pd", "1c", 0.5, 0.5, 0], ["B", "1d", 0.5, 0.5, 0.5]], "relaxed_in": "r²SCAN", "before_relaxation": {"source": "a calculated one from the Alexandria database", "space_group": "P4/mmm", "cell": {"a": 4.155, "c": 4.208}, "sites": [["Sc", "1a", 0, 0, 0], ["Ir", "2e", 0, 0.5, 0.5], ["Pd", "1c", 0.5, 0.5, 0], ["B", "1d", 0.5, 0.5, 0.5]]}}, "values": {"formation_energy_eV_per_atom": -0.692, "energy_above_hull_meV_per_atom": 109, "cohesive_energy_eV_per_atom": 6.41, "band_gap_eV": 0.0, "states_at_fermi_level_per_eV_per_atom": 0.13, "unenhanced_sommerfeld_coefficient_mJ_per_K2_per_mol_of_atoms": 0.3, "density_g_per_cm3": 12.8, "volume_Å3_per_atom": 14.19, "magnetic_order": "none", "formation_energy_with_spin_orbit_eV_per_atom": -0.671, "band_gap_with_spin_orbit_eV": 0.0, "states_at_fermi_level_with_spin_orbit_per_eV_per_atom": 0.13, "dimensions_of_bonding": 3, "is_polar": false, "nearest_neighbours_Å": {"Ir–B": 2.06, "Pd–B": 2.09, "Sc–Pd": 2.92}, "neighbours": {"Sc": "4 Pd at 2.92 Å and 8 Ir at 2.93 Å [cuboctahedron]", "Ir": "2 B at 2.06 Å (180° apart), 4 Ir at 2.92 Å, 4 Sc at 2.93 Å and 4 Pd at 2.93 Å", "Pd": "2 B at 2.09 Å (180° apart), 4 Sc at 2.92 Å and 8 Ir at 2.93 Å", "B": "4 Ir at 2.06 Å and 2 Pd at 2.09 Å [BIr₄Pd₂ octahedron]"}, "lowest_mixture_of_other_formulas": [{"formula": "Sc2Ir5B3", "space_group": "P4/mbm", "share_of_atoms": 0.516, "formation_energy_eV_per_atom": -0.839, "structure_is_from": "our own calculations"}, {"formula": "ScPd3", "space_group": "Pm-3m", "share_of_atoms": 0.232, "formation_energy_eV_per_atom": -0.867, "structure_is_from": "the Materials Project"}, {"formula": "Sc2Ir6B", "space_group": "Fm-3m", "share_of_atoms": 0.174, "formation_energy_eV_per_atom": -0.825, "structure_is_from": "OQMD"}, {"formula": "IrPdB", "space_group": "Fdd2", "share_of_atoms": 0.077, "formation_energy_eV_per_atom": -0.306, "structure_is_from": "the Materials Project"}], "energy_above_that_mixture_meV_per_atom": 109}, "notes_on_the_results": {"notes": ["The formation energy is relative to hcp Sc (ferromagnetic in r²SCAN, unlike the real metal; the moments lower that metal by about 40 meV per Sc atom), fcc Ir, fcc Pd (ferromagnetic in r²SCAN, unlike the real metal; the moments lower that metal by about 10 meV per Pd atom) and α-rhombohedral B.", "No lower state came from starting with parallel spins.", "Its electrons could fill whole bands, but these overlap the next by at least 0.80 eV."]}, "run_times": {"relaxation_and_ground_state": ["The learned potential PET-MAD, first guess at the structure, which DFT may not use (5 atoms): 15 s on 4 vCPUs (AMD EPYC).", "Our DFT code, r²SCAN single point, 5 runs (5 atoms): from 6 s (432 k-points, light settings) to 10 s (432 k-points, spin-polarised, light settings) on 4 vCPUs (Intel Xeon), summing to 42 s.", "Our DFT code, r²SCAN relaxation (5 atoms, 588 k-points, 4 steps): 13 s on 4 vCPUs (Intel Xeon).", "Our DFT code, r²SCAN single point with band energies (5 atoms, 588 k-points, bands at 270 k-points): 15 s on 4 vCPUs (Intel Xeon).", "Our DFT code, r²SCAN single point with density of states (5 atoms, 250 k-points, 2,000-point k-mesh for the density of states): 14 s on 4 vCPUs (Intel Xeon).", "Our DFT code, r²SCAN+SOC single point with density of states (5 atoms, 250 k-points, 2,000-point k-mesh for the density of states): 29 s on 16 vCPUs (AMD EPYC).", "Together these used 14 vCPU-minutes."]}}